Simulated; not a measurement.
{"formula": "BaPuPt2As2", "space_group": "P-3m1", "property": "band gap", "method": {"name": "HSE06, without phonons or spin–orbit coupling", "program": "dft", "known_error": "In our tests HSE06 closed several narrow gaps, of up to 0.3 eV, and an optical one of 0.75 eV. A zero can also be false where the real crystal has a lower symmetry."}, "notes": ["The run keeps the crystal's symmetry, so it could miss a gap that needs orbitals or charges to order.", "The remaining notes are on the crystal's structure and ground state.", "A partly filled 5f shell has several states in r²SCAN, and a calculation can end in one that is up to 0.1 eV per atom above the lowest, with another gap and another ranking of the magnetic orders. In our tests, r²SCAN's volumes for metals with moments on plutonium ran from 6% too small to 10% too large.", "The ground state's moments on plutonium are the spins alone, without the orbital moments that spin–orbit coupling brings. The real moments on plutonium, and their order, may be quite different, and in many such metals they vanish.", "DFT can miss strong correlation in the 5f bands of plutonium, so the real states at the Fermi level may be quite different.", "r²SCAN can give a metal moments that are too large, or that the real one lacks, and can choose the wrong order."], "caution": "The crystal's structure or ground state is in some doubt; see the notes after the results.", "values": {"band_gap_eV": 0.0}, "structure": {"cell": {"a": 4.334, "c": 8.612}, "sites": [["Ba", "1a", 0, 0, 0], ["Pu", "1b", 0, 0, 0.5], ["Pt", "2d", "1/3", "2/3", 0.2815], ["As", "2d", "1/3", "2/3", 0.7241]], "relaxed_in": "r²SCAN", "starting_structure": "a calculated one from the Alexandria database"}, "ground_state": {"method": "r²SCAN", "program": "dft", "energy_above_hull_meV_per_atom": 0, "band_gap_eV": 0.0, "band_gap_with_spin_orbit_eV": 0.0, "magnetic_order": "antiferromagnetic"}, "notes_on_the_results": {"notes": ["The remaining notes are on the crystal's structure and ground state.", "Spin–orbit coupling takes the ground state's density of states at the Fermi level from 0.95 to 0.53 per eV per atom. So large a change may come from a sharp peak, and is then unreliable."]}, "run_times": {"this_property": ["HSE06 single point with band energies, 2 runs (12 atoms, 48 k-points, bands at 9 k-points, spin-polarised): 29 to 34 min each on 16 vCPUs (Intel Xeon).", "PBEsol+U single point, 4 runs (12 atoms, 10 k-points, spin-polarised): 17 to 76 s each on 4 vCPUs (Intel Xeon), summing to 2.8 min.", "PBEsol+U search for the lowest filling of the orbitals (12 atoms, 10 k-points, spin-polarised, light settings): 3.8 min on 4 vCPUs (Intel Xeon).", "Together these used 17 vCPU-hours."]}}